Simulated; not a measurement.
{"formula": "YZr2Cu9", "space_group": "R-3m", "property": "plasma frequency and Fermi velocity", "method": {"name": "r²SCAN", "program": "The DFT code and BoltzTraP2 26.3.1", "known_error": "In our tests on 28 metals, its plasma frequencies missed the measured ones by 13% in the median and were mostly too high, most of all in the magnets Fe and FeSn, at 1.7 and 2.6 times the measured."}, "notes": ["BoltzTraP2 interpolated the bands from 484 irreducible k-points. The sums over the Fermi surface are at 300 K, without spin–orbit coupling. The plasma frequency is Drude's, unscreened. All electrons are taken to have one mean free path λ, which isn't calculated. Correlations that make electrons heavier are left out.", "These are the figures of the magnetic order that is given, and can change much with that order.", "The remaining notes are on the crystal's structure and ground state.", "r²SCAN can give a metal moments that are too large, or that the real one lacks, and can choose the wrong order."], "caution": "The crystal's structure or ground state is in some doubt; see the notes after the results.", "values": {"plasma_frequency_eV": 3.05, "rms_fermi_velocity_1e5_m_per_s": 2.73, "resistivity_times_mean_free_path_1e-16_ohm_m2": 15.4, "lowest_plasma_frequency_eV": 2.64, "highest_plasma_frequency_eV": 3.24, "resistivity_times_mean_free_path_along_best_axis_1e-16_ohm_m2": 13.5, "resistivity_times_mean_free_path_along_worst_axis_1e-16_ohm_m2": 21.1}, "structure": {"cell": {"a": 5.011, "c": 24.41}, "sites": [["Y", "3a", 0, 0, 0], ["Zr", "6c", 0, 0, 0.1444], ["Cu", "3b", 0, 0, 0.5], ["Cu", "6c", 0, 0, 0.3325], ["Cu", "18h", 0.1663, 0.8337, 0.2496]], "relaxed_in": "r²SCAN", "starting_structure": "a calculated one from the Alexandria database"}, "ground_state": {"method": "r²SCAN", "program": "dft", "energy_above_hull_meV_per_atom": 45, "magnetic_order": "antiferromagnetic", "kind_of_order_is_decided_in_this_method": false}, "notes_on_the_results": {"notes": ["The plasma frequency is 3.24 eV in the ab plane and 2.64 along c, with a root mean square of 3.05. On their own k-mesh, these sums have 0.71 states per eV and atom at the Fermi level.", "The resistivity times λ is 13.5 × 10⁻¹⁶ Ω m² in the ab plane and 21.1 along c, with a harmonic mean of 15.4.", "The remaining notes are on the crystal's structure and ground state.", "The magnetic order is undecided, since the lowest states are too close to rank with confidence."]}, "run_times": {"this_property": ["r²SCAN single point with band energies, 13 runs (24 atoms, 256 k-points, spin-polarised): from 56 s (bands at 30 k-points) to 4.0 min (bands at 160 k-points) on 16 vCPUs, summing to 27 min.", "BoltzTraP2, band interpolation and Boltzmann transport, 4 runs (24 atoms): from 5 s (32 bands, 30 irreducible k-points) to 9 s (34 bands, 484 irreducible k-points) on 4 vCPUs (Intel Xeon), summing to 25 s.", "Together these used 7.4 vCPU-hours."]}}